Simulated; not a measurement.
{"formula": "BaPtCu", "space_group": "P-6m2", "property": "plasma frequency and Fermi velocity", "method": {"name": "r²SCAN", "program": "The DFT code and BoltzTraP2 26.3.1", "known_error": "In our tests on 28 metals, its plasma frequencies missed the measured ones by 13% in the median and were mostly too high, most of all in the magnets Fe and FeSn, at 1.7 and 2.6 times the measured."}, "notes": ["BoltzTraP2 interpolated the bands from 216 irreducible k-points. The sums over the Fermi surface are at 300 K, without spin–orbit coupling. The plasma frequency is Drude's, unscreened. All electrons are taken to have one mean free path λ, which isn't calculated. Correlations that make electrons heavier are left out."], "values": {"plasma_frequency_eV": 4.06, "rms_fermi_velocity_1e5_m_per_s": 6.63, "resistivity_times_mean_free_path_1e-16_ohm_m2": 19.9, "lowest_plasma_frequency_eV": 2.65, "highest_plasma_frequency_eV": 4.61, "resistivity_times_mean_free_path_along_best_axis_1e-16_ohm_m2": 15.0, "resistivity_times_mean_free_path_along_worst_axis_1e-16_ohm_m2": 56.1}, "structure": {"cell": {"a": 4.355, "c": 4.509}, "sites": [["Ba", "1a", 0, 0, 0], ["Pt", "1d", "1/3", "2/3", 0.5], ["Cu", "1f", "2/3", "1/3", 0.5]], "relaxed_in": "r²SCAN", "starting_structure": "a calculated one from the Alexandria database"}, "ground_state": {"method": "r²SCAN", "program": "dft", "energy_above_hull_meV_per_atom": 82, "magnetic_order": "none"}, "notes_on_the_results": {"notes": ["The plasma frequency is 4.61 eV in the ab plane and 2.65 along c, with a root mean square of 4.06. On their own k-mesh, these sums have 0.35 states per eV and atom at the Fermi level.", "The resistivity times λ is 15.0 × 10⁻¹⁶ Ω m² in the ab plane and 56.1 along c, with a harmonic mean of 19.9."]}, "run_times": {"this_property": ["r²SCAN single point with band energies, 3 runs (3 atoms, 9×9×9 k-mesh): from 11 s (bands at 96 k-points) to 26 s (bands at 320 k-points) on 4 vCPUs (Intel Xeon), summing to 51 s.", "BoltzTraP2, band interpolation and Boltzmann transport, 2 runs (3 atoms, 2 bands): 6 s (96 irreducible k-points) and 6 s (216 irreducible k-points) on 4 vCPUs (Intel Xeon).", "Together these used 4.2 vCPU-minutes."]}}